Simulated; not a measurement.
{"formula": "Al2S3", "space_group": "I4_1/amd", "property": "point defect", "of": {"defect": "Mg on Al's site", "site": ["Al", "8e", 0, 0.25, 0.2047]}, "method": {"name": "DD-RSH-CAM supercell at one k-point, with the atoms held where r²SCAN left them after a search in PBEsol, and corrected for its size", "program": "VASP 6.6.1, with our DFT code for the band gap and the permittivities, and pydefect 0.10.1 for the correction", "known_error": "Four deep acceptors' levels were 0.4 to 1.2 eV deeper than measured."}, "notes": ["Only the nearest neighbours are listed, so longer bonds may be left out.", "The remaining notes are on the crystal's structure and ground state.", "The gap in r²SCAN is typically 20 to 30% too narrow, by our tests."], "structure": {"origin_choice": 2, "cell": {"a": 7.049, "c": 29.966}, "sites": [["Al", "8c", 0, 0, 0], ["Al", "8e", 0, 0.25, 0.2047], ["Al", "16h", 0, 0.0204, 0.6683], ["S", "16h", 0, 0.0072, 0.7496], ["S", "16h", 0, 0.013, 0.078], ["S", "16h", 0, 0.0192, 0.4131]], "relaxed_in": "r²SCAN", "starting_structure": "a calculated one from the Materials Project"}, "values": {"host_band_gap_eV": 3.07, "stable_charges": [0, -1], "further_charges_may_be_stable": true, "transition_levels": [{"charges": "0/-1", "above_valence_band_eV": 0.61, "below_conduction_band_eV": 2.46}]}, "ground_state": {"method": "r²SCAN", "program": "our DFT code", "energy_above_hull_meV_per_atom": 0, "magnetic_order": "none"}, "notes_on_the_results": {"notes": ["Charges from +1 to −1 were calculated, in a supercell of 80 atoms whose images lie 10.0 Å apart. There, at one mean-value k-point, away from Γ, VASP relaxed eleven defect structures with PBEsol, and then, with r²SCAN, the best at each charge that the defect held. A relaxation stops, often at its first step in the second functional, once it is predicted to gain under 4 meV more in the first or 8 meV in the second, and that gain is counted. One that runs out of steps may have up to 50 meV left. The size correction (after Kumagai and Oba) uses a static permittivity of 10.2 to 10.7 by axis. Of three sites it is on the one that is lowest at a charge of −1, by 0.45 and 0.45 eV in PBEsol. Its other charges were started only there, and on another site its levels may differ.", "VASP then ran DD-RSH-CAM on two of the defect's structures and on the perfect cell, with the atoms held. Those are the states that were stable in r²SCAN or might become so, and the hybrid hasn't tested any other charge. The valence-band top is the perfect cell's highest level, moved by r²SCAN's step from its k-point to the true top, and the gap of 3.1 eV is DD-RSH-CAM's by our DFT code. DD-RSH-CAM's share of exact exchange falls from 100% at short range to 18% at long range, which is the inverse of the crystal's electronic permittivity, and is half way between at 0.4 Å.", "As the Fermi level rises through the gap, the defect's charge goes from 0 to −1. (0/−1) lies 0.61 eV above the valence-band top and 2.46 eV below the conduction-band bottom. No positive state was found to be stable in the gap (but no starting structure put a second hole into the first one's distortion).", "Counting from the valence-band top, the study from r²SCAN's energies, in HSE06's gap of 2.6 eV, has (0/−1) at 0.55 eV. That puts (0/−1) 2.03 eV below HSE06's conduction-band bottom. That study's energy at a charge of 0 isn't plain r²SCAN's, whose self-interaction tends to spread a carrier. The trapped hole's energy is taken from its orbital, as calculated in the same structure without that carrier.", "At a charge of −1, it has 4 S at 2.39 Å, where Al had 4 S at 2.27 Å. At a charge of 0, with one unpaired electron and 81% of the atoms' spin on two S, it has 4 S at 2.40 Å, where Al had 4 S at 2.27 Å.", "With self-interaction taken out, the study in r²SCAN traps a hole 0.55 eV from the valence-band top, at a charge of 0. Methods can differ by half an eV or more on such a carrier, even on one structure."]}, "run_times": {"this_property": ["Our DFT code, r²SCAN DFPT permittivity and Born charges with their ground state (40 atoms, 25 k-points, further k-points of its own for the field's response): 43 s on 16 vCPUs (AMD EPYC).", "Our DFT code, RPA@r²SCAN dielectric matrix at one q-point with its ground state (40 atoms, 9 k-points, 3,105 empty bands, 100 eV screening cutoff): 8.8 min on 16 vCPUs (AMD EPYC).", "Our DFT code, DD-RSH-CAM single point (40 atoms, 25 k-points): 1.7 min on 32 vCPUs (Intel Xeon).", "Our DFT code, DD-RSH-CAM's screened stand-in single point with band energies (40 atoms, 25 k-points, bands at 1 k-point): 2.9 min on 32 vCPUs (Intel Xeon).", "Our DFT code, r²SCAN single point (40 atoms, 25 k-points): 17 s on 4 vCPUs (AMD EPYC).", "Our DFT code, HSE06 single point with band energies (40 atoms, 25 k-points, bands at 1 k-point): 2.5 min on 32 vCPUs (AMD EPYC).", "Our DFT code, r²SCAN single point with band energies (40 atoms, 25 k-points, bands at 4 k-points): 9 s on 16 vCPUs (AMD EPYC).", "Our DFT code, r²SCAN DFPT Γ-point phonons, permittivity and Born charges with their ground state (40 atoms, 25 k-points, further k-points of its own for the field's response): 2.0 min on 16 vCPUs (AMD EPYC).", "pydefect, finite-size charge corrections, 17 runs: 2 to 5 s each on 4 vCPUs, summing to 44 s.", "Its runs, timed or not, include those on the perfect crystal, and the semilocal search for the defect's structures."]}}